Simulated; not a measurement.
{"molecule": "HfCl(OH)3", "what": "How chlorotrihydroxohafnium ionises, takes up an electron and breaks into ions, in the gas", "formula": "H3ClHfO3", "ligands": {"OH": "hydroxo"}, "about": "Each species is calculated as one molecule in vacuum, in its lowest form found. Molecules are chosen to fill series, and some have never been made.", "series": ["The ions of MCl(OH)3, in the gas", "The ions of Hf(OH)3X, in the gas", "The ions of HfClX3, in the gas", "The ions of HfCl₄₋ₙ(OH)ₙ, in the gas", "The ions of HfCl(OH)ₙ, in the gas", "Ions by the loss of Cl from MCl(OH)3, in the gas", "Ions by the loss of X from Hf(OH)3X, in the gas", "Ions by the loss of Cl from HfClX3, in the gas", "Ions by the loss of Cl from HfCl₄₋ₙ(OH)ₙ, in the gas", "Ions by the loss of Cl from HfCl(OH)ₙ, in the gas", "Ions by the loss of OH from MCl(OH)3, in the gas", "Ions by the loss of OH from Hf(OH)3X, in the gas", "Ions by the loss of X from HfClX3, in the gas", "Ions by the loss of OH from HfCl₄₋ₙ(OH)ₙ, in the gas", "Ions by the loss of OH from HfCl(OH)ₙ, in the gas"], "method": {"program": "PySCF 2.15.1, with density fitting. Our own code converges most of its orbitals, by direct minimisation, moves the atoms, and does some of its sums in a faster order.", "structures": "Relaxed in ωB97X-D3(BJ) and def2-TZVP (def2-SVP on C and H past 12 atoms), with core potentials beyond Kr, and with diffuse s and p functions for an anion. Differences of its forces gave the harmonic vibrations. Hirshfeld's charges and spins rest on spherical, spin-restricted Hartree–Fock atoms in their ground configurations, with fractional fillings.", "search": "A neutral's shapes, conformers and spins were searched with the learned potential OrbMol-v2, and then with DFT. Each ion was relaxed in its likely spins, first in def2-SVP, from the neutral's structure, from forms that the potential proposed and, with up to 8 atoms, from stretched and bent ones. It's the lowest form that any start reached, even if its bonds changed. Other isomers weren't searched for, and may lie lower.", "energies": "Differences of single points on those structures, with all electrons and scalar relativity (X2C), in x2c-TZVPPall with diffuse s, p and d functions (on H, x2c-TZVPall with a diffuse s). Each electronic state is the lowest found in ωB97X-D3(BJ), and the other methods start from it. Open shells are unrestricted, and so is a singlet where that was found to lower it. The main method is ωB97M-V, whose VV10 term is added after convergence, and B2GP-PLYP is a double hybrid. Each species has the spin that is lowest in ωB97M-V, unless all three other functionals put another lower. PBE0, and r²SCAN more so, tend to spread a hole or an extra electron too widely, which makes such ions too stable. An anion counts only if it holds its electron, in ωB97M-V and at its own structure, since the energy of one that doesn't depends on the basis.", "CCSD(T)": "On BHandHLYP's determinant of the same state, in x2c-QZVPPall with diffuse s to f functions (on H, x2c-TZVPPall with diffuse s and p). The empty orbitals are cut to the natural ones with fillings over about 10⁻⁴, and MP2 adds the rest. The valence is correlated, with the outer core of groups 1 to 12 and the filled d shell of groups 13 and 14. It isn't extrapolated to a complete basis.", "shared_terms": "Every method's value includes the same spin–orbit shift, from two-component X2C with Boettger's screening, in a split-valence basis, with 30% exact and 70% non-collinear Slater exchange, whose spin part is scaled where a transition metal's spin would otherwise change. In tests that scaling itself lowered a state by up to 0.14 eV (2% of an ionisation energy), and which states had it isn't recorded. The shift can also miss much of a degenerate level's lowering, which matters most in small radicals of heavy metals. Adiabatic values and thresholds are for 0 K, with the same unscaled zero-point energies. Vertical ones have none. An affinity is positive where the anion lies below the neutral.", "neutrals_whose_search_was_refined_in_PBE0-D3(BJ)_in_dft": ["HfCl(OH)3", "Hf(OH)3", "HfCl(OH)2", "OH"]}, "checks_against_measurements": ["On 24 measured vertical ionisation energies of transition metals' compounds (d⁰ and d¹⁰ halides and oxides, metallocenes and two carbonyls), ωB97M-V is off by a mean of 0.22 eV (2.3%), which passes the limit of 5% that was set beforehand, as do its trends. It had no case like this one, so this counts as unchecked.", "On 23 measured adiabatic ionisation energies of transition metals' compounds (small oxides, carbonyls, Cp compounds and three monofluorides), ωB97M-V is off by a mean of 0.22 eV (2.9%), which passes the limit of 5% that was set beforehand, as do its trends. It had no case like this one, so this counts as unchecked.", "On 16 measured thresholds of dissociative ionisation (of halomethanes, three hydrides and three carbonyls), ωB97M-V is off by a mean of 0.25 eV (2.1%), which passes the limit of 3% that was set beforehand, as do its trends. It had no case like this one, so this counts as unchecked.", "Vertical affinities and the other thresholds have no check of their own."], "check_of_the_search": "120 of these molecules, of up to 25 atoms, were drawn at random and calculated again from other starts, with twice the search. Of 63 main-group ones, 59 kept their ionisation energies and adiabatic affinity within 0.05 eV (about 0.5% of an ionisation energy), and in 1 a value changed by over 0.2 eV or only one search found the ion. Of 57 with a transition metal, 54 kept their ionisation energies and adiabatic affinity within 0.05 eV (about 0.5% of an ionisation energy), and in none a value changed by over 0.2 eV or only one search found the ion.", "check_in_a_second_code": "Psi4 1.11 repeated ωB97M-V's single points for 56 small molecules drawn at random, from its own first guess and with no search for the electronic state. Of 99 adiabatic ionisation energies and affinities, 88 agree within 0.02 eV (about 0.2% of an ionisation energy, or 1% of an affinity), and 9 differ by over 0.1 eV. In 8 of those Psi4's total energies are the higher, as they would be if it stopped in a higher state. The median difference is 0.3 meV. ", "ionisation": {"vertical_ionisation_energy": {"eV": {"ωB97M-V": 11.15, "PBE0-D3(BJ)": 10.74, "r²SCAN-D4": 10.36, "B2GP-PLYP-D3(BJ)": 11.13, "CCSD(T)": 11.2}, "agreement": "They agree on its sign, and span 0.84 eV (8% of ωB97M-V's).", "of_which_eV": {"spin–orbit": -0.02}}, "adiabatic_ionisation_energy": {"eV": {"ωB97M-V": 10.62, "PBE0-D3(BJ)": 10.42, "r²SCAN-D4": 10.34, "B2GP-PLYP-D3(BJ)": 10.65, "CCSD(T)": 10.75}, "agreement": "They agree on its sign, and span 0.41 eV (4% of ωB97M-V's).", "of_which_eV": {"zero-point": 0.05, "spin–orbit": 0.02}}, "the_ion's_relaxation_from_the_neutral's_structure_in_ωB97M-V_eV": -0.62, "the_orbital_that_is_emptied_in_ωB97M-V": {"percent_on": {"Cl 3p": 75, "O 2p": 24}, "rms_radius_Å": 1.9, "without_that_electron_it_is_a": "doublet"}}, "attachment": {"notes": ["At the neutral's structure, HfCl(OH)3⁻ isn't bound in these calculations, so no vertical affinity is given.", "The lowest form found of HfCl(OH)3⁻ doesn't hold its electron in ωB97M-V.", "With its dipole of 3.5 D in ωB97M-V, the neutral may hold an electron very weakly at its own structure, farther out than these bases reach."]}, "breaking": {"a_threshold_is": "The least energy that an electron has to bring, for two parts at rest in their lowest forms. An ion can appear later than that, since no barrier or rate of breaking is calculated, and attachment happens only at the molecule's resonances, which aren't calculated either. A negative threshold means that the step gives out energy. To break a bond into neutrals or an ion pair, an electron usually has to excite the molecule first, which can take several eV more than the energy given. Only the breaks that are listed were calculated, and another, such as one within a ligand or the loss of H2 or HX, may need less.", "breaks": [{"parts": [{"species": "Hf(OH)3", "name": "trihydroxohafnium", "spins": {"Hf(OH)3": "doublet", "Hf(OH)3⁺": "singlet", "Hf(OH)3⁻": "singlet"}, "in_ωB97M-V_eV": {"adiabatic ionisation energy": 6.38, "adiabatic electron affinity": 0.44}}, {"species": "Cl", "name": "chlorine atom", "spins": {"Cl": "doublet", "Cl⁺": "triplet", "Cl⁻": "singlet"}, "in_ωB97M-V_eV": {"adiabatic ionisation energy": 12.99, "adiabatic electron affinity": 3.59}}], "thresholds": [{"bond dissociation energy at 0 K": "HfCl(OH)3 → Hf(OH)3 + Cl", "eV": {"ωB97M-V": 5.41, "PBE0-D3(BJ)": 5.3, "r²SCAN-D4": 5.36, "B2GP-PLYP-D3(BJ)": 5.38, "CCSD(T)": 5.34}, "agreement": "They agree on its sign, and span 0.11 eV (2% of ωB97M-V's).", "of_which_eV": {"zero-point": -0.03, "spin–orbit": 0.0}}, {"dissociative ionisation": "e⁻ + HfCl(OH)3 → Hf(OH)3⁺ + Cl + 2 e⁻", "eV": {"ωB97M-V": 11.79, "PBE0-D3(BJ)": 11.72, "r²SCAN-D4": 11.82, "B2GP-PLYP-D3(BJ)": 11.8, "CCSD(T)": 11.79}, "agreement": "They agree on its sign, and span 0.10 eV (1% of ωB97M-V's).", "of_which_eV": {"zero-point": 0.04, "spin–orbit": -0.04}, "dissociation_energy_of_HfCl(OH)3⁺_into_these_in_ωB97M-V_eV": 1.17}, {"dissociative ionisation": "e⁻ + HfCl(OH)3 → Hf(OH)3 + Cl⁺ + 2 e⁻", "eV": {"ωB97M-V": 18.4, "PBE0-D3(BJ)": 18.28, "r²SCAN-D4": 18.39, "B2GP-PLYP-D3(BJ)": 18.27, "CCSD(T)": 18.24}, "agreement": "They agree on its sign, and span 0.16 eV (1% of ωB97M-V's).", "of_which_eV": {"zero-point": -0.03, "spin–orbit": 0.02}, "dissociation_energy_of_HfCl(OH)3⁺_into_these_in_ωB97M-V_eV": 7.78}, {"dissociative attachment": "e⁻ + HfCl(OH)3 → Hf(OH)3⁻ + Cl", "eV": {"ωB97M-V": 4.97, "PBE0-D3(BJ)": 4.88, "r²SCAN-D4": 5.02, "B2GP-PLYP-D3(BJ)": 4.92, "CCSD(T)": 4.8}, "agreement": "They agree on its sign, and span 0.22 eV (4% of ωB97M-V's).", "of_which_eV": {"zero-point": -0.09, "spin–orbit": 0.02}}, {"dissociative attachment": "e⁻ + HfCl(OH)3 → Hf(OH)3 + Cl⁻", "eV": {"ωB97M-V": 1.83, "PBE0-D3(BJ)": 1.78, "r²SCAN-D4": 1.79, "B2GP-PLYP-D3(BJ)": 1.87, "CCSD(T)": 1.82}, "agreement": "They agree on its sign, and span 0.09 eV (5% of ωB97M-V's).", "of_which_eV": {"zero-point": -0.03, "spin–orbit": 0.04}}, {"ion pair": "e⁻ + HfCl(OH)3 → Hf(OH)3⁺ + Cl⁻ + e⁻", "eV": {"ωB97M-V": 8.2, "PBE0-D3(BJ)": 8.2, "r²SCAN-D4": 8.25, "B2GP-PLYP-D3(BJ)": 8.29, "CCSD(T)": 8.27}, "agreement": "They agree on its sign, and span 0.09 eV (1% of ωB97M-V's).", "of_which_eV": {"zero-point": 0.04, "spin–orbit": 0.0}}]}, {"parts": [{"species": "HfCl(OH)2", "name": "chlorodihydroxohafnium", "spins": {"HfCl(OH)2": "doublet", "HfCl(OH)2⁺": "singlet", "HfCl(OH)2⁻": "singlet"}, "in_ωB97M-V_eV": {"adiabatic ionisation energy": 6.86, "adiabatic electron affinity": 0.74}}, {"species": "OH", "name": "hydroxyl radical", "spins": {"OH": "doublet", "OH⁺": "triplet", "OH⁻": "singlet"}, "in_ωB97M-V_eV": {"adiabatic ionisation energy": 12.98, "adiabatic electron affinity": 1.7}}], "thresholds": [{"bond dissociation energy at 0 K": "HfCl(OH)3 → HfCl(OH)2 + OH", "eV": {"ωB97M-V": 5.71, "PBE0-D3(BJ)": 5.53, "r²SCAN-D4": 5.56, "B2GP-PLYP-D3(BJ)": 5.72, "CCSD(T)": 5.71}, "agreement": "They agree on its sign, and span 0.19 eV (3% of ωB97M-V's).", "of_which_eV": {"zero-point": -0.09, "spin–orbit": 0.05}}, {"dissociative ionisation": "e⁻ + HfCl(OH)3 → HfCl(OH)2⁺ + OH + 2 e⁻", "eV": {"ωB97M-V": 12.57, "PBE0-D3(BJ)": 12.41, "r²SCAN-D4": 12.48, "B2GP-PLYP-D3(BJ)": 12.6, "CCSD(T)": 12.62}, "agreement": "They agree on its sign, and span 0.21 eV (2% of ωB97M-V's).", "of_which_eV": {"zero-point": -0.05, "spin–orbit": 0.03}, "dissociation_energy_of_HfCl(OH)3⁺_into_these_in_ωB97M-V_eV": 1.95}, {"dissociative ionisation": "e⁻ + HfCl(OH)3 → HfCl(OH)2 + OH⁺ + 2 e⁻", "eV": {"ωB97M-V": 18.69, "PBE0-D3(BJ)": 18.48, "r²SCAN-D4": 18.56, "B2GP-PLYP-D3(BJ)": 18.65, "CCSD(T)": 18.63}, "agreement": "They agree on its sign, and span 0.21 eV (1% of ωB97M-V's).", "of_which_eV": {"zero-point": -0.13, "spin–orbit": 0.05}, "dissociation_energy_of_HfCl(OH)3⁺_into_these_in_ωB97M-V_eV": 8.07}, {"dissociative attachment": "e⁻ + HfCl(OH)3 → HfCl(OH)2⁻ + OH", "eV": {"ωB97M-V": 4.97, "PBE0-D3(BJ)": 4.83, "r²SCAN-D4": 4.94, "B2GP-PLYP-D3(BJ)": 4.95, "CCSD(T)": 4.85}, "agreement": "They agree on its sign, and span 0.14 eV (3% of ωB97M-V's).", "of_which_eV": {"zero-point": -0.14, "spin–orbit": 0.07}}, {"dissociative attachment": "e⁻ + HfCl(OH)3 → HfCl(OH)2 + OH⁻", "eV": {"ωB97M-V": 4.01, "PBE0-D3(BJ)": 3.95, "r²SCAN-D4": 3.95, "B2GP-PLYP-D3(BJ)": 3.98, "CCSD(T)": 3.93}, "agreement": "They agree on its sign, and span 0.08 eV (2% of ωB97M-V's).", "of_which_eV": {"zero-point": -0.09, "spin–orbit": 0.05}}, {"ion pair": "e⁻ + HfCl(OH)3 → HfCl(OH)2⁺ + OH⁻ + e⁻", "eV": {"ωB97M-V": 10.87, "PBE0-D3(BJ)": 10.83, "r²SCAN-D4": 10.87, "B2GP-PLYP-D3(BJ)": 10.86, "CCSD(T)": 10.85}, "agreement": "They agree on its sign, and span 0.04 eV (0% of ωB97M-V's).", "of_which_eV": {"zero-point": -0.05, "spin–orbit": 0.03}}]}], "notes": ["In ωB97M-V the lowest dissociative ionisation here is e⁻ + HfCl(OH)3 → Hf(OH)3⁺ + Cl + 2 e⁻, at 11.79 eV. It's the lowest in the other methods too.", "In ωB97M-V the lowest dissociative attachment here is e⁻ + HfCl(OH)3 → Hf(OH)3 + Cl⁻, at 1.83 eV. It's the lowest in the other methods too."]}, "structures": [{"species": "HfCl(OH)3", "spin": "singlet", "in_ωB97X-D3(BJ)": {"parts": [{"part": "Hf", "count": 1, "Hirshfeld_charge_e": 0.83}, {"part": "Cl", "count": 1, "distances_Å": {"Hf–Cl": 2.376}, "Hirshfeld_charge_e": -0.25}, {"part": "OH", "count": 3, "distances_Å": {"Hf–O": 1.919}, "Hirshfeld_charge_e": -0.2}], "angles_degrees": {"Cl–Hf–O": [109], "O–Hf–O": [110]}, "zero_point_energy_eV": 1.03, "harmonic_wavenumbers_cm⁻¹": "103 127 131 161 167 170 215 219 233 241 286 372 688 688 723 4030 4031 4035", "atoms_Å": "Hf 0.000 0.000 0.000; Cl 2.256 0.309 -0.677; O -0.022 -0.825 1.733; H -0.134 -1.028 2.655; O -0.867 1.711 0.075; H -1.432 2.465 -0.056; O -0.885 -1.129 -1.275; H -1.342 -1.845 -1.704"}}, {"species": "HfCl(OH)3⁺", "spin": "doublet", "⟨S²⟩_in_ωB97M-V": 0.76, "starts_relaxed": {"by the learned potential": 32, "by DFT": 9}, "in_ωB97X-D3(BJ)": {"parts": [{"part": "Hf", "count": 1, "Hirshfeld_charge_e": 1.07, "Hirshfeld_spin": -0.01}, {"part": "Cl", "count": 1, "distances_Å": {"Hf–Cl": 2.44}, "Hirshfeld_charge_e": 0.11, "Hirshfeld_spin": 0.56}, {"part": "OH", "count": 2, "distances_Å": {"Hf–O": 1.878}, "Hirshfeld_charge_e": -0.11, "Hirshfeld_spin": 0.0}, {"part": "OH", "count": 1, "distances_Å": {"Hf–O": 2.012}, "Hirshfeld_charge_e": 0.03, "Hirshfeld_spin": 0.44}], "angles_degrees": {"Cl–Hf–O": [66, 115, 117], "O–Hf–O": [115, 117]}, "zero_point_energy_eV": 1.079, "harmonic_wavenumbers_cm⁻¹": "83 103 136 160 224 237 308 336 418 485 500 526 626 762 784 3841 3936 3944", "atoms_Å": "Hf 0.000 0.000 0.000; Cl 1.710 1.674 -0.474; O 0.257 -1.071 1.521; H 0.332 -1.667 2.268; O -0.579 1.885 0.395; H -0.898 2.743 0.083; O -0.745 -0.821 -1.515; H -1.135 -1.371 -2.196"}}], "run_times": ["ωB97X-D3(BJ) relaxations of a neutral species, with its vibrations, and its single points in four functionals and with spin–orbit coupling, and its ions at that structure, its Hartree–Fock orbitals and its dipole in small fields, in PySCF (8 atoms): 635 s on 8 vCPUs (AMD EPYC).", "CCSD(T) in a quadruple-zeta basis, in PySCF, 15 runs (6 to 8 atoms): 74 to 1,313 s each on 16 vCPUs (AMD EPYC, Intel Xeon).", "search over the ions' shapes, conformers and spins, with the learned potential OrbMol-v2, 3 runs (6 to 8 atoms): 33 to 44 s each on 4 vCPUs (AMD EPYC, Intel Xeon).", "ωB97X-D3(BJ) relaxations of a cation, with its vibrations, and its single points in four functionals and with spin–orbit coupling, in PySCF (8 atoms): 1,298 s on 8 vCPUs (AMD EPYC).", "ωB97X-D3(BJ) relaxations of an anion, in PySCF (8 atoms): 935 s on 8 vCPUs (AMD EPYC).", "ωB97X-D3(BJ) relaxations of a neutral species, with its vibrations, and its single points in four functionals and with spin–orbit coupling, and its ions at that structure, its Hartree–Fock orbitals and its dipole in small fields, in PySCF, 4 runs (1 to 7 atoms): 20 to 646 s each on 4 vCPUs (AMD EPYC, Intel Xeon).", "ωB97X-D3(BJ) relaxations of a cation, with its vibrations, and its single points in four functionals and with spin–orbit coupling, in PySCF, 4 runs (1 to 7 atoms): 14 to 378 s each on 4 vCPUs (AMD EPYC).", "ωB97X-D3(BJ) relaxations of an anion, with its vibrations, and its single points in four functionals and with spin–orbit coupling, in PySCF, 4 runs (1 to 7 atoms): 13 to 767 s each on 4 vCPUs (AMD EPYC).", "CCSD(T) in a quadruple-zeta basis, in PySCF, 6 runs (1 to 2 atoms): 6 to 10 s each on 4 vCPUs (AMD EPYC)."]}